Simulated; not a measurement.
{"formula": "C2H8Cl3CuN", "space_group": "C2/c", "property": "band gap and magnetic moments under pressure", "method": {"name": "r²SCAN+rVV10, from cells of slightly less and more volume with the shape and atoms relaxed, at 0 K", "program": "dft", "known_error": "In our tests of r²SCAN on nine mostly stiff crystals without moments, the gap's dE/d ln V was on average 1.0 eV from the measured one and its dE/dP 7 meV per GPa, though a soft crystal's error per GPa can be many times that, and those tests say nothing of a magnet's slopes."}, "notes": ["Its molecules, chains or layers are only weakly bound to one another, so the modulus, and any slope per GPa, is rough.", "The remaining notes are on the crystal's structure and ground state.", "r²SCAN binds monovalent Cu in halides too weakly against divalent Cu and the metal, by 0.3 to 0.5 eV for each Cu atom in our tests against measurement. So it makes the real CuCl, CuBr and CuI unstable, and halides with less Cu too stable.", "Without a U, the gap in r²SCAN+rVV10 of a compound with moments on an open d shell can be several times too narrow.", "r²SCAN+rVV10 can choose the wrong magnetic order, or give one to a crystal that really has none."], "caution": "Some of these results are doubtful; see the notes after them.", "structure": {"cell": {"a": 17.649, "b": 8.186, "c": 11.769, "beta": 125.47}, "sites": [["N", "8f", 0.1406, 0.0265, 0.2639], ["H", "8f", 0.0829, 0.0232, 0.1619], ["H", "8f", 0.0981, 0.1733, 0.8271], ["H", "8f", 0.1239, 0.1043, 0.3154], ["H", "8f", 0.1634, 0.2244, 0.7608], ["H", "8f", 0.1999, 0.2088, 0.2148], ["H", "8f", 0.2221, 0.3887, 0.6206], ["H", "8f", 0.2204, 0.1346, 0.9309], ["H", "8f", 0.2404, 0.007, 0.2208], ["Cu", "8f", 0.0347, 0.3803, 0.4208], ["C", "8f", 0.1569, 0.1389, 0.8253], ["C", "8f", 0.221, 0.0931, 0.2703], ["Cl", "8f", 0.0477, 0.3495, 0.9835], ["Cl", "8f", 0.075, 0.113, 0.4604], ["Cl", "8f", 0.1195, 0.4196, 0.3328]], "relaxed_in": "r²SCAN+rVV10", "starting_structure": "a calculated one from the Materials Project"}, "values": {"gap_slope_with_pressure_meV_per_GPa": -1.4, "gap_slope_with_log_volume_eV": 0.02, "least_direct_gap_slope_with_log_volume_eV": 0.04, "log_moment_slope_with_log_volume": 0.02, "hydrostatic_bulk_modulus_GPa": 14.3}, "ground_state": {"method": "r²SCAN+rVV10", "program": "dft", "energy_above_hull_meV_per_atom": 62, "band_gap_eV": 1.2, "magnetic_order": "antiferromagnetic"}, "notes_on_the_results": {"notes": ["With 2% less and more volume (steps of 0.02 in ln V), and the shape and atoms relaxed, in the same magnetic order, the pressure changes by +0.31 and −0.26 GPa, which is a bulk modulus of 14.3 GPa. Each 1% of volume changes a by 0.43%, b by 0.28% and c by 0.14%, and the angles too.", "The r²SCAN+rVV10 gap changes by 0 meV when squeezed and by 0 meV when stretched, so dE/d ln V is 0.02 eV and dE/dP is −1.4 meV per GPa.", "The gap stays direct, so the least direct gap has nearly the same slope.", "The integral of the spin density's size, which is 0.07 μB per atom, changes by −0.04% when squeezed and by +0.03% when stretched, so d ln m/d ln V is 0.02.", "Its elastic constants didn't settle whether the structure is mechanically stable, and these results are for it with its symmetry kept.", "A slope of under 1 eV in the volume is within the method's error, so even its sign is unsure."]}, "run_times": {"this_property": ["r²SCAN+rVV10 relaxation in a fixed cell, 9 runs (120 atoms, 40 k-points, spin-polarised): from 3.5 min (3 steps) to 14 min (9 steps) on 16 vCPUs (AMD EPYC), summing to 76 min.", "r²SCAN+rVV10 single point with band energies, 3 runs (120 atoms, 40 k-points, bands at 35 k-points, spin-polarised): 2.2 to 3.6 min each on 16 vCPUs (AMD EPYC), summing to 9.1 min.", "Together these used 23 vCPU-hours."]}}